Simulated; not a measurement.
{"formula": "Zr2Ru3Bi2", "space_group": "R3m", "property": "Mössbauer parameters", "of": {"nucleus": "99Ru"}, "method": {"name": "r²SCAN", "program": "dft", "known_error": "In our tests its isomer shifts missed 11 measured ones by 0.06 mm/s on average, of a range of 1.9."}, "notes": ["The parameters are for atoms at rest. Velocities are for the γ ray of 89.4 keV. The coupling is eQVzz, for the excited level's tabulated quadrupole moment Q of +231 mb (Stone, IAEA, INDC(NDS)-0833, 2021). A site's number counts its element's sites in the structure's order.", "The isomer shift is against Ru metal, from the density at the nucleus by a straight line that is fitted to the measured shifts of 11 sites. Four of those are complex ions, which we calculated in salts of our own choice. We haven't compared this nucleus's calculated couplings with measured ones.", "Spin–orbit coupling is left out, which can move the gradients at and beside Bi. In our tests it moved some heavy elements' by next to nothing, and Bi's in Bi₂Se₃ by over half.", "The remaining notes are on the crystal's structure and ground state.", "Without spin–orbit coupling, the gap in r²SCAN of a compound of Pb, Bi or Po can be far wider than the real one, as it is in PbTe and Bi₂Te₃."], "structure": {"cell": {"a": 4.583, "c": 22.302}, "sites": [["Zr", "3a", 0, 0, 0], ["Zr", "3a", 0, 0, 0.4941], ["Ru", "3a", 0, 0, 0.1258], ["Ru", "3a", 0, 0, 0.619], ["Ru", "3a", 0, 0, 0.8737], ["Bi", "3a", 0, 0, 0.253], ["Bi", "3a", 0, 0, 0.7439]], "relaxed_in": "r²SCAN", "starting_structure": "a calculated one from the Open Quantum Materials Database"}, "values": {"sites": {"Ru1": {"isomer_shift_mm_per_s": -0.53, "quadrupole_coupling_mm_per_s": 0.35, "Vzz_1e21_V_per_m2": 4.53, "asymmetry": 0, "Vzz_axis": "along c (along its bonds to Bi and Zr)"}, "Ru2": {"isomer_shift_mm_per_s": -0.52, "quadrupole_coupling_mm_per_s": -0.18, "Vzz_1e21_V_per_m2": -2.3, "asymmetry": 0, "Vzz_axis": "along c (along its bonds to Bi and Zr)"}, "Ru3": {"isomer_shift_mm_per_s": -0.72, "quadrupole_coupling_mm_per_s": -0.07, "Vzz_1e21_V_per_m2": -0.85, "asymmetry": 0, "Vzz_axis": "along c (along its bonds to Bi and Zr)"}}, "mean_isomer_shift_mm_per_s": -0.59}, "ground_state": {"method": "r²SCAN", "program": "dft", "energy_above_hull_meV_per_atom": 31, "magnetic_order": "none"}, "notes_on_the_results": {"notes": ["By Löwdin's projections, Ru1's d orbitals hold 7.61 electrons, and dxy + dx²−y² − (dxz + dyz)/2 − dz² is +0.13, with z along the axis of Vzz; Ru2's d orbitals hold 7.63 electrons, and dxy + dx²−y² − (dxz + dyz)/2 − dz² is −0.07, with z along the axis of Vzz; Ru3's d orbitals hold 7.59 electrons, and dxy + dx²−y² − (dxz + dyz)/2 − dz² is −0.04, with z along the axis of Vzz. These counts move charge from anions to cations, so they compare only between sites with like neighbours, and to about 0.03 electron. A positive imbalance makes Vzz more positive, but uneven p orbitals, which aren't counted, often outweigh it."]}, "run_times": {"this_property": ["r²SCAN single point with electric field gradients (7 atoms, 256 k-points): 13 s on 4 vCPUs (AMD EPYC).", "r²SCAN single point (7 atoms, 256 k-points): 19 s on 4 vCPUs (AMD EPYC).", "Together these used 2.1 vCPU-minutes."]}}